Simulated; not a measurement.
{"formula": "MgV2O4", "space_group": "P1", "property": "magnetic ground state among collinear orders", "method": {"name": "r²SCAN+U (U = 1 eV on V)", "program": "dft", "known_error": "On oxides and halides with a U in our tests, it told rightly whether a magnet has a net moment or is an antiferromagnet in 158 of 184, missed measured ordered moments by 0.3 μB on average, and gave an order to 10 of 11 that really have none. Its competing phases and elements may have used one too. Put on one zero, their energies agreed within 0.13 meV per atom in nine of ten, but about one magnetic run in fifty ended in another state."}, "notes": ["The moments are spins alone, and a site's is that within a sphere whose radius is about 0.4 of its atom's shortest bond.", "A label such as V8 counts that element's sites, in the structure's order.", "In our tests on oxides, the gap in r²SCAN with a U missed measured ones by 0.5 eV on average, and was about as often too wide as too narrow.", "With a U, an order of the d orbitals can distort a crystal far more than it really does."], "caution": "Some of these results are doubtful; see the notes after them.", "values": {"magnetic_order": "ferrimagnetic", "kind_of_order_is_decided_in_this_method": false, "net_moment_μB_per_formula_unit": 1.33, "magnetisation_T": 0.21, "site_moments_μB": {"V8": -1.5, "V3": 1.52, "V4": 1.49, "V5": 1.53, "V10": 1.51, "V11": -1.49, "V12": -1.48, "V7": 1.52, "V6": 1.5, "V9": -1.47, "V1": 1.51, "V2": 1.49}, "list_of_orders": [{"order": "spins opposed in all of the V–V pairs at 2.95 Å, 64% at 2.99 Å and 3/5 at 5.17 Å", "energy_meV_per_magnetic_atom": -19.7}, {"order": "spins opposed in all of the V–V pairs at 2.95 Å, 4/7 at 2.99 Å and 57% at 5.17 Å", "energy_meV_per_magnetic_atom": -18.5}, {"order": "spins opposed in all of the V–V pairs at 2.95 Å, 54% at 2.99 Å and 57% at 5.17 Å", "energy_meV_per_magnetic_atom": -17.0}, {"order": "spins opposed in all of the V–V pairs at 2.95 Å, 61% at 2.99 Å and 57% at 5.17 Å", "energy_meV_per_magnetic_atom": -16.8}, {"order": "the ground state's order (spins opposed in all of the V–V pairs at 2.95 Å, 4/7 at 2.99 Å and 53% at 5.17 Å)", "energy_meV_per_magnetic_atom": -12.9}, {"order": "parallel spins", "energy_meV_per_magnetic_atom": 0}]}, "structure": {"cell": {"a": 5.944, "b": 5.946, "c": 14.63, "alpha": 89.55, "beta": 89.56, "gamma": 60.28}, "sites": [["Mg", "1a", 0, 0, 0], ["Mg", "1a", 0.0012, 0.0063, 0.6271], ["Mg", "1a", 0.0022, 0.9996, 0.25], ["Mg", "1a", 0.3377, 0.3341, 0.3323], ["Mg", "1a", 0.6683, 0.6708, 0.6695], ["Mg", "1a", 0.6695, 0.6677, 0.9153], ["V", "1a", 0.1686, 0.1679, 0.7919], ["V", "1a", 0.1692, 0.6736, 0.7913], ["V", "1a", 0.3336, 0.3329, 0.9579], ["V", "1a", 0.3336, 0.3379, 0.5822], ["V", "1a", 0.3383, 0.8349, 0.4579], ["V", "1a", 0.4968, 0.0023, 0.1238], ["V", "1a", 0.4992, 0.5025, 0.1247], ["V", "1a", 0.6725, 0.6644, 0.2899], ["V", "1a", 0.6733, 0.1699, 0.7909], ["V", "1a", 0.8347, 0.8354, 0.4577], ["V", "1a", 0.8355, 0.3389, 0.4571], ["V", "1a", 0.9993, 0.5006, 0.1246], ["O", "1a", 0.0079, 0.0077, 0.8671], ["O", "1a", 0.0097, 0.996, 0.3847], ["O", "1a", 0.0331, 0.4877, 0.8714], ["O", "1a", 0.1538, 0.1692, 0.5364], ["O", "1a", 0.162, 0.69, 0.5376], ["O", "1a", 0.1744, 0.639, 0.0432], ["O", "1a", 0.1821, 0.1725, 0.0472], ["O", "1a", 0.3098, 0.8512, 0.7149], ["O", "1a", 0.3263, 0.3446, 0.1983], ["O", "1a", 0.3323, 0.3335, 0.7121], ["O", "1a", 0.3588, 0.8193, 0.2023], ["O", "1a", 0.4894, 0.4902, 0.8688], ["O", "1a", 0.4972, 0.0308, 0.8739], ["O", "1a", 0.5146, 0.972, 0.3763], ["O", "1a", 0.525, 0.5074, 0.3769], ["O", "1a", 0.6378, 0.1837, 0.0458], ["O", "1a", 0.6623, 0.6758, 0.5326], ["O", "1a", 0.6735, 0.6579, 0.0507], ["O", "1a", 0.685, 0.1591, 0.5352], ["O", "1a", 0.8108, 0.8316, 0.2052], ["O", "1a", 0.8252, 0.3613, 0.2073], ["O", "1a", 0.8418, 0.3139, 0.7131], ["O", "1a", 0.8479, 0.8474, 0.7165], ["O", "1a", 0.981, 0.5175, 0.3805]], "relaxed_in": "r²SCAN+U (U = 1 eV on V)", "starting_structure": "a calculated one from the Materials Project"}, "ground_state": {"method": "r²SCAN+U", "program": "dft", "energy_above_hull_meV_per_atom": 15}, "notes_on_the_results": {"notes": ["By their coarse meshes of k-points, the list's energies can be several meV off.", "The crystal's relaxation began in space group P3m1 with 42 atoms in the primitive cell, and didn't keep that symmetry.", "The crystal lies 15 meV per atom above another structure of this formula, one from the Materials Project in space group I4_1/a.", "The magnetic order is undecided, since the lowest states are too close to rank with confidence. One of them has a net moment of 0.7 μB per formula unit, and the values are for another. Spins are opposed in all of the V1–V9 pairs at 2.94 Å and in none of the V12–V8 pairs at 2.94 Å.", "This is the lowest state found from 65 collinear starts. The list's distances and energies, per V, are from rougher runs with fewer k-points, on the structure to which parallel spins first relaxed. With the two compared states relaxed and with the full k-points, this state lies 19.6 meV per V below parallel spins. The order that is lowest in the list ends 0.3 meV per V above this one. The list leaves out further states, from −16.7 up.", "Parallel spins gain 13.1 meV per V by a distortion that changes the crystal's symmetry, to which an opposed order led, and the comparison allows for that.", "The electrons with a U may settle in several states, and this is the lowest that a search found in this cell. The orbitals with a U have less symmetry than the starting structure, and the atoms were free to follow. A run that starts from free atoms' orbitals, with high parallel spins, ends instead in a metal. That lies 25 meV per atom above the lowest state that a search of the orbitals finds, with both on a starting guess that a learned potential had relaxed and DFT hadn't."]}}